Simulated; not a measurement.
{"formula": "Y2MoO5", "space_group": "Pnma", "property": "band gap and magnetic moments under pressure", "method": {"name": "r²SCAN+U (U = 2.7 eV on Mo), from cells of slightly less and more volume with the shape and atoms relaxed, at 0 K", "program": "dft", "known_error": "In our tests of r²SCAN on nine mostly stiff crystals without moments, the gap's dE/d ln V was on average 1.0 eV from the measured one and its dE/dP 7 meV per GPa, though a soft crystal's error per GPa can be many times that, and those tests say nothing of a magnet's slopes."}, "notes": ["The remaining notes are on the crystal's structure and ground state.", "The gap in r²SCAN+U may be too narrow, but a U on Mo or W can also open a gap in a crystal that is really a metal.", "r²SCAN+U can choose the wrong magnetic order, or give one to a crystal that really has none."], "caution": "Some of these results are doubtful; see the notes after them.", "values": {"gap_slope_with_pressure_meV_per_GPa": 2.2, "gap_slope_with_log_volume_eV": -0.43, "least_direct_gap_slope_with_log_volume_eV": -0.36, "log_moment_slope_with_log_volume": 0.16, "hydrostatic_bulk_modulus_GPa": 197}, "structure": {"cell": {"a": 9.566, "b": 6.512, "c": 5.84}, "sites": [["Y", "8d", 0.1735, 0.001, 0.0286], ["Mo", "4c", 0.4994, 0.25, 0.9444], ["O", "4c", 0.0037, 0.25, 0.9309], ["O", "4c", 0.1832, 0.25, 0.3392], ["O", "4c", 0.2918, 0.25, 0.8188], ["O", "8d", 0.0901, 0.5306, 0.6562]], "relaxed_in": "r²SCAN+U (U = 2.7 eV on Mo)", "starting_structure": "a calculated one from the Alexandria database"}, "ground_state": {"method": "r²SCAN+U", "program": "dft", "energy_above_hull_meV_per_atom": 33, "band_gap_eV": 2.01, "magnetic_order": "ferromagnetic", "kind_of_order_is_decided_in_this_method": false}, "notes_on_the_results": {"notes": ["With 2% less and more volume (steps of 0.02 in ln V), and the shape and atoms relaxed, in the same magnetic order, the pressure changes by +4.10 and −3.78 GPa, which is a bulk modulus of 197 GPa. Each 1% of volume changes a by 0.39%, b by 0.23% and c by 0.38%.", "The r²SCAN+U gap changes by +8 meV when squeezed and by −9 meV when stretched, so dE/d ln V is −0.43 eV and dE/dP is 2.2 meV per GPa.", "The least direct gap changes by +8 meV when squeezed and by −7 meV when stretched, so its dE/d ln V is −0.36 eV and its dE/dP is 1.8 meV per GPa.", "The integral of the spin density's size, which is 0.26 μB per atom, changes by −0.31% when squeezed and by +0.34% when stretched, so d ln m/d ln V is 0.16. The net moment doesn't change.", "A slope of under 1 eV in the volume is within the method's error, so even its sign is unsure.", "The remaining notes are on the crystal's structure and ground state.", "The magnetic order is undecided, since the lowest states are too close to rank with confidence.", "The gap depends on the order: in r²SCAN+U and on the same k-points, another state, with opposed spins and no net moment, has a gap that is 0.46 eV wider.", "A U works against bonds between atoms of Mo or W, and favours moments in their place. In this crystal, atoms of Mo or W have moments, and their polyhedra share edges or faces. Not all such neighbours really bond. But if these do, their moments, their couplings and the gap may be false, and a form with shorter bonds may be more stable. An oxide may also seem much more stable than it is: of 36 with such moments, the U lowered the energy above the hull in 28, and by over 100 meV per atom in 11."]}, "run_times": {"this_property": ["r²SCAN+U relaxation in a fixed cell, 6 runs (32 atoms, 120 k-points, spin-polarised): from 50 s (3 steps) to 70 s (5 steps) on 16 vCPUs (AMD EPYC), summing to 6.1 min.", "r²SCAN+U single point with band energies, 3 runs (32 atoms, 120 k-points, bands at 78 k-points, spin-polarised): 48 to 65 s each on 16 vCPUs (AMD EPYC), summing to 2.9 min.", "Together these used 2.4 vCPU-hours."]}}